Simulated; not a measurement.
{"formula": "KHgInCl6", "space_group": "P-31c", "property": "spin–orbit splittings at the band edges", "method": {"name": "r²SCAN with spin–orbit coupling", "program": "dft", "known_error": "In our tests on 11 semiconductors with no atom heavier than tellurium, r²SCAN's split-off energies were typically 5% under the measured ones (in Carrier and Wei, arXiv:cond-mat/0403409), while its gaps are usually too narrow, and its spin splittings have had only one test against measurement (Sakano et al., arXiv:1205.3005)."}, "notes": ["The bands, and so the gap, were made self-consistent with spin–orbit coupling, with no atom moved.", "The crystal has an inversion, which with time reversal keeps every level twofold, so no band's spins are split.", "The remaining notes are on the crystal's structure and ground state.", "The gap of a halide in r²SCAN+rVV10 is typically 25 to 35% too narrow, by our tests."], "structure": {"cell": {"a": 6.745, "c": 13.17}, "sites": [["K", "2b", 0, 0, 0], ["Hg", "2c", "1/3", "2/3", 0.25], ["In", "2d", "2/3", "1/3", 0.25], ["Cl", "12i", 0.0162, 0.377, 0.6376]], "relaxed_in": "r²SCAN+rVV10", "starting_structure": "a calculated one from the Alexandria database"}, "values": {"r²SCAN_gap_without_the_coupling_eV": 3.38, "r²SCAN_gap_with_the_coupling_eV": 3.34, "valence_top_at": "Γ", "conduction_bottom_at": "Γ", "valence_spin_splitting_meV": 0, "valence_spin_splitting_coefficient_α_eV_Å": 0, "conduction_spin_splitting_meV": 0, "conduction_spin_splitting_coefficient_α_eV_Å": 0}, "ground_state": {"method": "r²SCAN+rVV10", "program": "dft", "energy_above_hull_meV_per_atom": 16, "magnetic_order": "none"}, "notes_on_the_results": {"notes": ["Without the coupling, neither edge is a threefold level that lies clear of the other bands, so no split-off energy is given."]}, "run_times": {"this_property": ["r²SCAN single point, 2 runs (18 atoms): 17 s (32 k-points) and 19 s (75 k-points) on 4 vCPUs (Intel Xeon).", "r²SCAN single point with band energies, 2 runs (18 atoms, 32 k-points): 11 s (bands at 24 k-points) and 11 s (bands at 21 k-points) on 16 vCPUs (Intel Xeon).", "r²SCAN+SOC single point with band energies (18 atoms, 32 k-points, with a search for the band edges over many further k-points): 19 s on 16 vCPUs (Intel Xeon).", "Together these used 13 vCPU-minutes."]}}